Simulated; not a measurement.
{"fragment": "CF2C(O)CHC(CF3)O", "formula": "C5HO2F5", "face": "θ-CuAl₂(101)", "about": "Part of a network of reactions for the thermal atomic layer deposition of CuAl2 on itself. The slab was cut from the crystal at rev-vdW-DF2's lattice (a = 6.044, c = 4.870 Å), and is 6.3 Å thick, with its lowest 42% of atoms held and Al and Cu outermost. In rev-vdW-DF2 its surface energy is 20% above that of the lowest face that was tried, (001), at chemical potentials midway between those of the film's equilibria with its two neighbouring solids. In rev-vdW-DF2's tests of this slab with Cl, CO and an adatom, a finer k-mesh than the energies' moved an energy of adsorption by up to 0.03 eV (2.5%), a wider cell (where the site was the same) by 0.01 eV (1.1%), and more held layers by 0.11 eV (10.4%), where the percentages are of those energies' mean size. By rev-vdW-DF2's static energies this ending would take up more Al even at the film's Al-poor limit, so a lone fragment here binds to a face that would probably be partly covered. The film is taken to be this form of the crystal, though it may grow in another, or be amorphous.", "method": "Plane-wave PAW DFT. rev-vdW-DF2 made the structures and vibrations, from starts that learned potentials proposed, and r²SCAN+rVV10, optB88-vdW and RPBE are single points on those structures. optB88-vdW is close kin to rev-vdW-DF2, so their agreement shows little, and RPBE has no dispersion, so it binds large fragments too weakly. A star marks what is adsorbed. Each fragment is alone in its cell on a clean face, where a film that grows is crowded and rough. Energies are electronic, with no zero-point energy unless they say so. The slab is Al64Cu32, with its lowest 40 atoms held, in a cell of 1.88 nm² by 25 Å, with a dipole correction. Its k-mesh is 2×2 shifted for structures and 2×2 shifted for energies, which are extrapolated from a Gaussian smearing of 0.2 eV. Each energy had a search for lower electronic states. rev-vdW-DF2's also tested for a magnet, and the other methods have spin only where it found one. Free molecules and solids were relaxed in rev-vdW-DF2 too, in cells and meshes of their own, and each method has one cutoff for them and the slab. Atoms count as bonded within 1.22 times the sum of their covalent radii plus 0.1 Å, and hollows of different stacking aren't told apart. Wavenumbers are with the slab held still, so by the reduced mass the stretch of a bond to one of its atoms is too low, by up to about half where that atom is much the lighter.", "search": "The learned potential PET-MAD relaxed 112 starts, which were made by docking it at random sites. It then tried 96 changes to the lowest. Another learned potential relaxed 144 more starts. DFT relaxed 4 of the proposed structures.", "known_errors": ["Against 9 binding energies of H, O and small molecules on Ru, Rh and Ir, derived from measurements, the mean absolute error was 0.33 eV (29% of the mean size) in rev-vdW-DF2, 0.49 (43%) in r²SCAN+rVV10, 0.33 (29%) in optB88-vdW and 0.29 (25%) in RPBE. In rev-vdW-DF2, all of them were too strong. RPBE's error is mostly that of NH₃ and two alkanes, which it binds too weakly or not at all. In rev-vdW-DF2, 7 differences between them of over 0.2 eV (0.61 on average) were 25% off, and 100% had the right sign. So rev-vdW-DF2 missed our pass mark (0.2 eV and 25%, with differences under 50% off and 85% right in sign). Trends between faces are barely tested. No measured case had a halogen, a precursor or a large ligand, or was on Mo or a compound.", "A random 75 early fragments were searched again, about three times as hard and from another seed. In rev-vdW-DF2 that found a state over 0.1 eV lower (3% of a mean formation energy) in 6 of them, by at most 0.8 eV. The larger ones among them had had about 50 to 65 starts on PET-MAD, where later ones have 112."], "first_starts_that_became_something_else_on_PET-MAD": {"CF3C(O)CHC(CF)O* + F*": 24, "CF2C(O)CHC(CF2)O* + F*": 6, "CF2C(O)CHC(CF)O* + 2 F*": 4, "CC(O)CHC(CF2)O* + 3 F*": 2, "others": 6}, "formation_energy_eV": {"reaction": "2 H2O(g) + 5 CH4(g) + 5 HF(g) → CF2C(O)CHC(CF3)O* + 14 H2(g)", "rev-vdW-DF2": 7.86, "r²SCAN+rVV10": 8.59, "optB88-vdW": 7.38, "RPBE": 10.46, "range": "3.08 eV, 36% of their mean size (1.21 eV without RPBE)", "signs": "agree"}, "in_rev-vdW-DF2": {"bonded": "O to 2 Al; O to 1 Al", "bonds_to_the_slab_Å": {"O1–Al(s)": [1.93, 1.99], "O6–Al(s)": [1.8]}, "own_bonds_Å": {"O1–C2": 1.39, "C2–C3": 1.44, "C3–C5": 1.35, "C5–O6": 1.35, "C5–C7": 1.51, "C7–F8": 1.35, "C7–F9": 1.35, "C7–F10": 1.37, "C2–C11": 1.35, "C11–F12": 1.33, "C11–F13": 1.33}, "bader_charge_e": -1.83, "bader_charges_e": {"O1": -1.43, "C2": 0.57, "C3": 0.01, "C5": 0.58, "O6": -1.34, "C7": 1.73, "F8": -0.63, "F9": -0.62, "F10": -0.64, "C11": 1.13, "F12": -0.63, "F13": -0.66}, "work_function_eV": {"clean": 4.58, "with_it": 4.66}, "largest_move_of_a_slab_atom_Å": 0.33, "poses_and_their_eV_above_it_on_the_structures_mesh": [["O to 2 Al; O to 1 Al", 0.0], ["O to 1 Al (×2); C to 1 Cu", 0.03], ["O to 1 Al; C to 1 Cu; C to 1 Al (×2); O to 2 Al", 0.07], ["O to 1 Al (×2); C to 1 Al", 0.15]], "structure_Å": "O1 0.00 0.00 0.92; C2 0.20 -0.03 2.30; C3 -0.08 -1.24 3.03; H4 0.25 -1.27 4.07; C5 -0.75 -2.31 2.55; O6 -1.30 -2.42 1.32; C7 -0.97 -3.54 3.39; F8 -0.62 -3.36 4.68; F9 -2.26 -3.94 3.36; F10 -0.22 -4.59 2.92; C11 0.62 1.09 2.92; F12 0.86 1.17 4.22; F13 0.84 2.26 2.31; Al(s) 0.78 1.12 -0.53; Al(s) -1.16 -1.22 -0.01"}, "run_times": ["a search for a fragment's poses with the learned potential PET-MAD (109 atoms): 1,087 s on 16 vCPUs (AMD EPYC).", "relaxations with a learned potential, and not DFT (109 atoms): 49 s on one shared H100.", "rev-vdW-DF2 relaxation of a slab, 5 runs (96 to 109 atoms): 113 to 322 s each on 16 vCPUs (AMD EPYC, Intel Xeon).", "rev-vdW-DF2 single point on a slab, with a search for lower electronic states, 4 runs (96 to 109 atoms): 40 to 200 s each on 16 vCPUs (AMD EPYC, Intel Xeon).", "r²SCAN+rVV10 single point on a slab, with a search for lower electronic states, 2 runs (96 to 109 atoms): 136 to 354 s each on 16 vCPUs (Intel Xeon).", "optB88-vdW single point on a slab, with a search for lower electronic states, 2 runs (96 to 109 atoms): 31 to 156 s each on 16 vCPUs (AMD EPYC, Intel Xeon).", "RPBE single point on a slab, with a search for lower electronic states, 2 runs (96 to 109 atoms): 27 to 68 s each on 16 vCPUs (AMD EPYC).", "rev-vdW-DF2 force constants of an adsorbate by finite differences in the DFT code, 3 runs (109 atoms): 463 to 926 s each on 16 vCPUs (AMD EPYC)."]}